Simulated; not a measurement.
{"formula": "Sr3In4Sn4", "space_group": "Immm", "property": "plasma frequency and Fermi velocity", "method": {"name": "r²SCAN", "program": "The DFT code and BoltzTraP2 26.3.1", "known_error": "In our tests on 28 metals, its plasma frequencies missed the measured ones by 13% in the median and were mostly too high, most of all in the magnets Fe and FeSn, at 1.7 and 2.6 times the measured."}, "notes": ["BoltzTraP2 interpolated the bands from 1874 irreducible k-points. The sums over the Fermi surface are at 300 K, without spin–orbit coupling. The plasma frequency is Drude's, unscreened. All electrons are taken to have one mean free path λ, which isn't calculated. Correlations that make electrons heavier are left out.", "The remaining notes are on the crystal's structure and ground state.", "r²SCAN puts grey tin, the reference for Sn, about 0.1 eV per atom too far below white tin, the metal (against the real difference in Mehl et al., arXiv:2010.07168). So a metal's formation energy can be about 0.1 eV too high for each Sn atom, as our fit to measured intermetallics also finds, with a wide scatter. That changes its energy above the hull only where elemental Sn is a competing phase."], "structure": {"cell": {"a": 5.13, "b": 8.057, "c": 16.453}, "sites": [["Sr", "2a", 0, 0, 0], ["Sr", "4j", 0.5, 0, 0.377], ["In", "8l", 0, 0.299, 0.3276], ["Sn", "4h", 0, 0.185, 0.5], ["Sn", "4i", 0, 0, 0.2127]], "relaxed_in": "r²SCAN", "starting_structure": "a calculated one from the Alexandria database"}, "values": {"plasma_frequency_eV": 3.88, "rms_fermi_velocity_1e5_m_per_s": 7.1, "resistivity_times_mean_free_path_1e-16_ohm_m2": 25.6, "lowest_plasma_frequency_eV": 2.79, "highest_plasma_frequency_eV": 4.56, "resistivity_times_mean_free_path_along_best_axis_1e-16_ohm_m2": 17.3, "resistivity_times_mean_free_path_along_worst_axis_1e-16_ohm_m2": 52.9}, "ground_state": {"method": "r²SCAN", "program": "dft", "energy_above_hull_meV_per_atom": 60, "magnetic_order": "none"}, "notes_on_the_results": {"notes": ["The plasma frequency is 4.56 eV along b, 4.08 along a and 2.79 along c, with a root mean square of 3.88. On their own k-mesh, these sums have 0.35 states per eV and atom at the Fermi level.", "The resistivity times λ is 17.3 × 10⁻¹⁶ Ω m² along b, 24.7 along a and 52.9 along c, with a harmonic mean of 25.6."]}, "run_times": {"this_property": ["r²SCAN single point with band energies, 9 runs (11 atoms, 135 k-points): from 12 s (bands at 48 k-points) to 80 s (bands at 1,874 k-points) on 16 vCPUs (AMD EPYC), summing to 4.5 min.", "BoltzTraP2, band interpolation and Boltzmann transport, 5 runs (11 atoms): from 3 s (4 bands, 48 irreducible k-points) to 19 s (5 bands, 1,874 irreducible k-points) on 4 vCPUs (AMD EPYC), summing to 40 s.", "Together these used 75 vCPU-minutes."]}}